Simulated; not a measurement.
{"property": "adsorption energy", "adsorbate": "H2S", "adsorbate_name": "hydrogen sulfide", "adsorbate_formula": "H2S", "surface": "a free monolayer of WS₂", "series": ["Adsorption of the hydrides of Si, P, S and Cl on a free monolayer of WS₂, changing the element", "Adsorption of H2S on layered materials, changing the material"], "definition": "The energy of the slab with one adsorbate, less those of the relaxed clean slab and the free adsorbate, so that a negative one means binding. It has no zero-point, thermal or spin–orbit term.", "method": "Plane-wave PAW DFT, with a dipole correction and Gaussian smearing of 0.01 eV, extrapolated to none. r²SCAN+rVV10 relaxed the slabs at a cutoff of 570 eV with a shifted 2×2 mesh. rev-vdW-DF2, RPBE-D3, HSE06-D3 and ωB97M-V are self-consistent single points on those structures, at 510 eV (570 for ωB97M-V). D3 is the dftd3 library's, with zero damping for RPBE and Becke–Johnson damping for HSE06. The free adsorbate is in a box, at Γ. The DFT code's cutoffs are the middle of a smooth edge, and its single points have its search for lower electronic states. The slab's runs have no spin, and that with the adsorbate was tested for a magnetic state.", "slab": "The sheet has the bulk crystal's lattice, and one atom is held so that it can't drift. Its cell has 32 S and 16 W, and one adsorbate on one side, which is 0.72 per nm².", "search": "The learned potential PET-MAD with D3 proposed poses from 80 starts and 24 further moves. DFT took a few steps in 10 trials, and went on to relax 4. The search was for the whole molecule, and didn't look for its reactions, whose products may lie much lower. Starts were put in contact, so a barrier may lie between the gas and a structure here.", "known_errors": "Against 9 measured energies of hydrocarbons, N₂ and CO on graphite or graphene, r²SCAN+rVV10 passed our check. It missed them by 0.01 eV on average (3% of their mean), and changes between like cases by 0.02 eV (7%). The other methods' errors in the energies were 6% in rev-vdW-DF2 and 6% in RPBE-D3. None of those adsorbates had S, so this case counts as unchecked. In 76 adsorptions of molecules on silicon and, less often, its oxide and nitride, mostly weak ones, the mean differences from our values corrected to CCSD(T) were 8% (0.05 eV) for r²SCAN+rVV10, 10% for rev-vdW-DF2, 12% for ωB97M-V, 15% for RPBE-D3 and 17% for HSE06-D3. In 70 random cases, two searches that were at least as thorough as this one differed by over 0.05 eV in five (by up to 1.2 eV, or about 50%), and in a sixth only one of them found a minimum with the molecule whole. So a lower structure is missed in a few per cent or more. In 25 cases, 1.3 to 2 times the area moved the energy by 0.02 eV on average (1%), and 0.19 at most. In 27 cases on nine crystalline faces, a slab half as thick again moved it by 0.01 eV on average (1%) and 0.08 at most, but on rutile TiO₂(110) the thickness moved it by up to 0.3 eV (12%).", "adsorption_energy_eV": {"r²SCAN+rVV10": -0.16, "rev-vdW-DF2": -0.17, "RPBE-D3": -0.19, "HSE06-D3": -0.26, "ωB97M-V": -0.19}, "agreement": "The 5 functionals agree on the sign. They span 0.10 eV, or 62% of r²SCAN+rVV10's value.", "in_r²SCAN+rVV10": {"geometry": {"about": "A bond here is a distance within 0.4 Å of the sum of two covalent radii, or 0.3 Å with H.", "binding": "No atom of it is within bonding distance of the surface, and it has no ordinary hydrogen bond.", "pair_that_comes_nearest_to_a_bond_ang": {"adsorbate S to surface S": 3.48}, "height_of_its_lowest_S_over_the_outermost_S_ang": 3.29, "its_most_changed_bonds_free_and_adsorbed_ang": {"S–H": [[1.341, 1.343], [1.341, 1.343]]}, "largest_move_in_the_slab_but_for_H_ang": {"S": 0.01}, "shortest_distance_to_its_periodic_images_ang": 11.6}, "parts_of_the_energy_eV": {"straining_the_slab": 0.0, "straining_the_adsorbate": 0.0, "joining_the_two_in_those_shapes": -0.16}, "rVV10's_term_within_the_whole_eV": -0.11, "bader_charges_e": {"net_on_the_adsorbate's_atoms": 0.0}, "dipole_of_the_free_adsorbate_debye": 1.01, "shift_of_the_vacuum_level_on_adsorption_eV": -0.06, "vibrations": {"about": "Harmonic and unscaled. The slab is fixed. Modes against the surface are rough, and those under 100 cm⁻¹ aren't listed.", "free_per_cm": [2717, 2702, 1202], "adsorbed_per_cm": [2696, 2680, 1198, 166, 130], "change_of_zero_point_energy_on_adsorption_eV": 0.03}, "structure": {"about": "In Å, from the slab's nearest atom, with z along the outward normal.", "cell_ang": [[12.682, 0.0, 0.0], [-6.341, 10.983, 0.0], [0.0, 0.0, 20.0]], "adsorbate": ["S 2.04 1.72 3.29", "H 1.19 0.94 2.61", "H 2.12 0.84 4.30"], "nearest_atoms_of_the_slab": ["S 0.00 0.00 0.00", "S 1.58 2.75 0.00", "S 3.17 0.00 0.00", "W 1.59 0.92 -1.56", "S -1.58 2.75 0.00", "S 4.75 2.75 0.00", "S 1.59 -2.75 0.00", "W -1.59 0.92 -1.56", "W 0.00 3.66 -1.57", "S 3.17 5.49 0.00"]}}, "orbital_levels_from_the_vacuum_eV": {"about": "A thin slab's edges differ from a thick crystal's, and may be those of either face. An empty level within 1.2 eV of the vacuum is left out.", "r²SCAN+rVV10": {"clean_slab_over_the_whole_zone": {"highest_filled": -5.95, "lowest_empty": -3.98}, "free_adsorbate": {"highest_filled": -6.54}, "clean_slab_on_the_mesh": {"highest_filled": -6.01, "lowest_empty": -3.9}, "with_the_adsorbate_on_the_mesh": {"highest_filled": -5.94, "lowest_empty": -3.84, "shares_of_those_on_the_adsorbate": [0.01, 0.0]}}, "HSE06": {"clean_slab_over_the_whole_zone": {"highest_filled": -6.12, "lowest_empty": -3.79}, "free_adsorbate": {"highest_filled": -7.17}, "clean_slab_on_the_mesh": {"highest_filled": -6.19, "lowest_empty": -3.69}, "with_the_adsorbate_on_the_mesh": {"highest_filled": -6.14, "lowest_empty": -3.65, "shares_of_those_on_the_adsorbate": [0.0, 0.0]}}}, "runs_below": "They are those on the slab with its adsorbate, and any that ran out of memory. The references' had like inputs, and are left out with their warnings. The first steps were stopped after six on purpose, which the DFT code can call a failure.", "run_times": ["search for poses with the learned potential PET-MAD-S 1.6.0 and D3 (51 atoms): 297 s on 16 vCPUs (AMD EPYC).", "r²SCAN+rVV10 first steps from several poses in the DFT code, 3 runs (51 atoms): 274 to 608 s each on 8 vCPUs (AMD EPYC).", "r²SCAN+rVV10 relaxation, 5 runs (51 atoms): 32 to 107 s each on 8 vCPUs (AMD EPYC, Intel Xeon).", "r²SCAN+rVV10 forces at displaced structures, for vibrations, in the DFT code, 2 runs (51 atoms): 622 to 653 s each on 8 vCPUs (AMD EPYC, Intel Xeon).", "r²SCAN+rVV10 single point, 2 runs (51 atoms): 188 to 199 s each on 8 vCPUs (AMD EPYC).", "rev-vdW-DF2 and RPBE single points (51 atoms): 37 s on 8 vCPUs (AMD EPYC).", "HSE06 single point (51 atoms): 19 s on one H200.", "ωB97M-V single point (51 atoms): 28 s on one H200."]}